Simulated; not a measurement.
{"formula": "ErCl3", "space_group": "C2/m", "property": "Seebeck coefficient against doping and temperature", "of": {"carriers": "electrons"}, "method": {"name": "Boltzmann equation at a constant relaxation time, on HSE06's bands without spin–orbit coupling, as our own script fitted them to its levels and r²SCAN's", "program": "Our DFT code and BoltzTraP2 26.3.1", "known_error": "In our only tests with gaps over 1 eV in r²SCAN, on three oxides and TiCoSb, whose gaps reach 2.2 eV, it fell short of all 14 measured coefficients, typically by a third. Those tests were with spin–orbit coupling."}, "notes": ["BoltzTraP2 interpolated the bands from 211 k-points that symmetry leaves distinct, and misses further points near the edges by about 2 meV.", "Each mass is that of one parabolic band with as many electrons and the same conductivity or Seebeck coefficient.", "The values without an axis are for grains of all orientations side by side. In so low a symmetry the axes are the conductivity's principal ones, which are found anew at each doping and temperature.", "While one sign of carrier conducts, the coefficient depends on how the relaxation time changes with energy, and not on its length. The second set of values has scattering in proportion to the density of states, which in doped crystals missed measurements by more, nearly always falling short, and sometimes had the wrong sign.", "Doping only moves the Fermi level in the static crystal's bands, which is crude at 10²¹ per cm³. Phonon drag and polarons are left out, and whether the crystal can be so doped or so heated isn't calculated.", "The remaining notes are on the crystal's structure and ground state.", "A real form can lie above another if it is made at high pressure or temperature. DFT can also misrank two forms, as r²SCAN puts rutile above anatase, and hcp Co above bcc.", "Er is calculated as trivalent, with its 4f electrons held in the core, so their moment and levels are left out. Its PAW file is pslibrary's, regenerated with an added f projector that was set by agreement with VASP.", "The gap in r²SCAN+rVV10 is usually too narrow, but the 4f levels that are left out, above all Pr's and Tb's, can really lie inside a wide gap, and make the real one narrower still."], "caution": "Some of these results are doubtful; see the notes after them.", "values": {"net_doping_per_cm3": [1e+18, 1e+19, 1e+20, 1e+21], "seebeck_coefficient_microvolt_per_K": {"300 K": [-599, -403, -226, -82], "600 K": [-711, -513, -318, -139], "900 K": [-761, -562, -365, -175]}, "seebeck_coefficient_with_scattering_by_density_of_states_microvolt_per_K": {"300 K": [-478, -284, -118, -49], "600 K": [-616, -419, -230, -88], "900 K": [-687, -489, -295, -123]}, "seebeck_coefficient_by_axis_microvolt_per_K": {"best conducting": {"300 K": [-581, -386, -210, -89], "600 K": [-703, -506, -312, -143], "900 K": [-761, -563, -366, -180]}, "second": {"300 K": [-596, -401, -227, -80], "600 K": [-717, -519, -325, -142], "900 K": [-766, -568, -371, -180]}, "third": {"300 K": [-638, -441, -251, -77], "600 K": [-714, -516, -318, -130], "900 K": [-752, -554, -356, -161]}}, "conductivity_over_relaxation_time_1e18_per_ohm_m_s": {"300 K": [0.023, 0.23, 2.2, 19], "600 K": [0.019, 0.19, 1.9, 17], "900 K": [0.016, 0.16, 1.6, 15]}, "conductivity_over_relaxation_time_by_axis_1e18_per_ohm_m_s": {"best conducting": {"300 K": [0.03, 0.3, 2.7, 21], "600 K": [0.022, 0.22, 2.1, 19], "900 K": [0.018, 0.18, 1.8, 17]}, "second": {"300 K": [0.025, 0.25, 2.4, 20], "600 K": [0.021, 0.21, 2.1, 18], "900 K": [0.018, 0.18, 1.8, 16]}, "third": {"300 K": [0.015, 0.15, 1.6, 15], "600 K": [0.015, 0.15, 1.4, 13], "900 K": [0.012, 0.12, 1.2, 11]}}, "fermi_level_above_the_conduction_band_bottom_eV": {"300 K": [-0.1, -0.04, 0.03, 0.13], "600 K": [-0.28, -0.16, -0.04, 0.11], "900 K": [-0.49, -0.31, -0.13, 0.08]}, "conductivity_mass_in_electron_masses": {"300 K": [1.2, 1.2, 1.3, 1.5], "600 K": [1.5, 1.5, 1.5, 1.7], "900 K": [1.7, 1.7, 1.8, 1.9]}, "seebeck_mass_in_electron_masses": {"300 K": [2.3, 2.3, 2.6, 2.9], "600 K": [2.7, 2.7, 2.7, 2.7], "900 K": [2.6, 2.6, 2.6, 2.6]}, "highest_power_factor_over_relaxation_time_1e10_W_per_m_K2_s": {"300 K": 15, "600 K": 33, "900 K": 45}, "doping_at_that_power_factor_per_cm3": {"300 K": 4e+20, "600 K": 7e+20, "900 K": 1e+21}, "seebeck_coefficient_at_that_power_factor_microvolt_per_K": {"300 K": -134, "600 K": -161, "900 K": -175}, "gap_of_these_bands_eV": 6.06}, "structure": {"cell": {"a": 6.743, "b": 11.64, "c": 6.32, "beta": 110.66}, "sites": [["Er", "4g", 0, 0.1663, 0], ["Cl", "4i", 0.2205, 0, 0.2508], ["Cl", "8j", 0.2414, 0.1779, 0.7561]], "relaxed_in": "r²SCAN+rVV10", "starting_structure": "a measured one from the Crystallography Open Database"}, "ground_state": {"method": "r²SCAN+rVV10", "program": "our DFT code", "energy_above_hull_meV_per_atom": 12, "magnetic_order_without_4f_moments": "none"}, "notes_on_the_results": {"notes": ["The bands are r²SCAN's, corrected by a fit to HSE06's own levels at 58 k-points. Near the edges the fit misses a point that is left out of it by about 3 meV, on average.", "The bands have a gap of 6.06 eV, against a gap of 5.21 eV in r²SCAN. The 4f electrons of Er are held in the core. That leaves out their moments, which would scatter the carriers, and their levels, which may lie in the gap and trap them.", "Within 0.3 eV of their bottom, the conduction bands have minima at the zone-boundary point k = (0, 1, 0) (one valley), at the zone-boundary point k = (0.5, 0.5, −0.5) (2 valleys, 0.05 eV higher) and at a point near k = (0.61, 0, −0.5) (2 valleys, 0.17 eV higher). Here k is in the reciprocal axes of the conventional cell. Valleys with a barrier of under 15 meV between them count as one.", "These bands leave out spin–orbit coupling, which our DFT code can't give with the PAW files that we made to hold 4f in the core. It would change the coefficient wherever it splits or moves a band's edge. In VASP's r²SCAN, the bands have a gap of 5.20 eV with it, and a gap of 5.23 eV without.", "The highest power factor is sought among the dopings of 10¹⁷ to 10²¹ per cm³ that give the coefficient the carriers' own sign, and leave the Fermi level within 0.5 eV of the gap. At 900 K it is still rising at one of those limits.", "The remaining notes are on the crystal's structure and ground state.", "The crystal lies 12 meV per atom above another structure of this formula, one built by analogy with a form of DyCl₃, in space group Cmcm."]}, "run_times": {"this_property": ["Our DFT code, r²SCAN single point, 2 runs (8 atoms): 9 s (36 k-points) and 19 s (180 k-points) on 4 vCPUs (Intel Xeon).", "Our DFT code, r²SCAN single point with band energies, 5 runs (8 atoms, 36 k-points): from 12 s (bands at 11 k-points) to 25 s (bands at 97 k-points) on 4 vCPUs (Intel Xeon), summing to 86 s.", "Our DFT code, r²SCAN single point with band energies (8 atoms, 36 k-points, bands at 174 k-points): 10 s on 16 vCPUs (Intel Xeon).", "Gaussian-process model of a hybrid's correction to the bands, 3 runs: 2 to 3 s each on 4 vCPUs (AMD EPYC), summing to 8 s.", "Our DFT code, HSE06 single point with band energies, 2 runs (8 atoms, 3×3×3 k-mesh, light settings): 1.8 min (bands at 20 k-points) and 2.1 min (bands at 28 k-points) on 16 vCPUs (Intel Xeon).", "BoltzTraP2, band interpolation and Boltzmann transport (8 atoms, 13 bands, 211 irreducible k-points): 8 s on 4 vCPUs (AMD EPYC).", "BoltzTraP2, band interpolation and search for valleys (8 atoms, 13 bands, 211 irreducible k-points): 3 s on 4 vCPUs (AMD EPYC).", "Together these used 73 vCPU-minutes."]}}